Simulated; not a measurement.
{"formula": "TiTa14W", "space_group": "Cmmm", "property": "Bader charges", "method": {"name": "r²SCAN, with Bader's analysis of the density", "program": "our DFT code", "known_error": "In our tests on over 100 crystals, our DFT code's and VASP's mean charges of an element differed by 0.01 e in the median, and by about 0.3 e at most, in perchlorates, where our DFT code's match a calculation with all the electrons."}, "notes": ["Sites are numbered by element in the order of the structure's list, and are given only where an element's atoms differ by 0.05 e or more.", "A Bader charge is not an oxidation state: in a salt it's usually smaller, and in an alloy it also counts how the atoms share the space.", "Our own script averages the atoms' charges, and gives any maximum of the density on a bond between two like atoms of a non-metal or metalloid to those atoms.", "Electrons between the atoms, as in an electride, count as an atom's unless the density has a maximum there.", "The values leave out spin–orbit coupling."], "caution": "The crystal's structure or ground state is in some doubt; see the notes after the results.", "values": {"mean_charges_e": {"Ti": 1.08, "Ta": 0.0, "W": -1.1}, "charges_of_unlike_sites_e": {"Ta1": -0.01, "Ta2": 0.04, "Ta3": 0.05, "Ta4": -0.01, "Ta5": -0.05, "Ta6": 0.03}, "mean_basin_volumes_Å3": {"Ti": 10.9, "Ta": 18.1, "W": 21.2}}, "structure": {"cell": {"a": 6.597, "b": 9.304, "c": 9.292}, "sites": [["Ti", "2a", 0, 0, 0], ["Ta", "2c", 0.5, 0, 0.5], ["Ta", "2d", 0, 0, 0.5], ["Ta", "4e", 0.25, 0.25, 0], ["Ta", "4f", 0.25, 0.25, 0.5], ["Ta", "8n", 0, 0.2456, 0.2494], ["Ta", "8o", 0.2559, 0, 0.2445], ["W", "2b", 0.5, 0, 0]], "relaxed_in": "r²SCAN", "starting_structure": "a calculated one from the Alexandria database"}, "ground_state": {"method": "r²SCAN", "program": "our DFT code", "energy_above_hull_meV_per_atom": 21, "magnetic_order": "ferromagnetic", "kind_of_order_is_decided_in_this_method": false}, "notes_on_the_results": {"notes": ["The remaining notes are on the crystal's structure and ground state.", "The magnetic order is undecided, since the lowest states are too close to rank with confidence. DFT often gives a metal weak moments that the real one lacks, so this one's may not be real."]}, "run_times": {"this_property": ["Our DFT code, r²SCAN single point with Bader charges (16 atoms, 800 k-points, spin-polarised): 3.9 min on 16 vCPUs (AMD EPYC)."]}}